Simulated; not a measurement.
{"formula": "CaH2", "space_group": "Pnma", "property": "point defect", "of": {"defect": "interstitial H"}, "method": {"name": "DD-RSH-CAM supercell at one k-point, with the atoms held where r²SCAN left them after a search in PBEsol, and corrected for its size", "program": "VASP 6.6.1, with our DFT code for the band gap and the permittivities, and pydefect 0.10.1 for the correction", "known_error": "Hydrogen's levels were 0.13 eV from measured ones on average in eight semiconductors, though in wide gaps it came out deep where a shallow state is also seen."}, "notes": ["Charges from +1 to −1 were calculated, in a supercell of 72 atoms whose images lie 9.6 Å apart. There, at one mean-value k-point, away from Γ, VASP relaxed 14 defect structures with PBEsol, and then, with r²SCAN, the best at each charge that the defect held. A relaxation stops, often at its first step in the second functional, once it is predicted to gain under 4 meV more in the first or 8 meV in the second, and that gain is counted. One that runs out of steps may have up to 50 meV left. The size correction (after Kumagai and Oba) uses a static permittivity of 10.5 to 11.1 by axis.", "Only its likeliest places were calculated, so a lower one may have been missed. Only the nearest neighbours are listed, so longer bonds may be left out.", "The remaining notes are on the crystal's structure and ground state.", "The gap in r²SCAN is typically 20 to 30% too narrow, by our tests."], "caution": "The crystal's structure or ground state is in some doubt; see the notes after the results.", "values": {"host_band_gap_eV": 5.02, "stable_charges": [1, -1], "transition_levels": [{"charges": "+1/-1", "above_valence_band_eV": 3.01, "below_conduction_band_eV": 2.02}]}, "structure": {"cell": {"a": 5.888, "b": 3.555, "c": 6.759}, "sites": [["Ca", "4c", 0.2392, 0.25, 0.1111], ["H", "4c", 0.3557, 0.25, 0.4278], ["H", "4c", 0.4737, 0.25, 0.8238]], "relaxed_in": "r²SCAN", "starting_structure": "a measured one from the Crystallography Open Database"}, "ground_state": {"method": "r²SCAN", "program": "our DFT code", "energy_above_hull_meV_per_atom": 0, "magnetic_order": "none"}, "notes_on_the_results": {"notes": ["VASP then ran DD-RSH-CAM on three of the defect's structures and on the perfect cell, with the atoms held. Those are the states that were stable in r²SCAN or might become so, and the hybrid hasn't tested any other charge. The valence-band top is the perfect cell's highest level, moved by r²SCAN's step from its k-point to the true top, and the gap of 5.0 eV is DD-RSH-CAM's by our DFT code. DD-RSH-CAM's share of exact exchange falls from 100% at short range to 24% at long range, which is the inverse of the crystal's electronic permittivity, and is half way between at 0.4 Å.", "As the Fermi level rises through the gap, the defect's charge goes from +1 to −1. (+1/−1) lies 3.01 eV above the valence-band top and 2.02 eV below the conduction-band bottom. It takes more than one electron at once (negative U), and there the charge 0 lies 0.66 eV higher.", "Counting from the valence-band top, the study from r²SCAN's energies, in HSE06's gap of 4.1 eV, has (+1/−1) at 2.37 eV. That puts (+1/−1) 1.69 eV below HSE06's conduction-band bottom.", "At a charge of −1, it has 4 H at 1.92 to 2.26 Å and 4 Ca at 2.08 to 2.23 Å. At a charge of +1, it has 1 H at 0.81 Å.", "The remaining notes are on the crystal's structure and ground state.", "Only estimates put some other structures of this formula higher, so one may still be lower. They rest partly on a stored DFT result in VASP's r²SCAN, shifted by a fit to the scale of our DFT code's r²SCAN, and partly on a structure that a learned potential relaxed, and DFT didn't."]}, "run_times": {"this_property": ["Our DFT code, r²SCAN DFPT permittivity and Born charges with their ground state (12 atoms, 60 k-points, further k-points of its own for the field's response): 8 s on 16 vCPUs (AMD EPYC).", "Our DFT code, RPA@r²SCAN dielectric matrix at one q-point with its ground state (12 atoms, 4 k-points, 1,270 empty bands, 150 eV screening cutoff): 17 s on 16 vCPUs (AMD EPYC).", "Our DFT code, DD-RSH-CAM single point (12 atoms, 54 k-points): 16 s on 16 vCPUs (AMD EPYC).", "Our DFT code, DD-RSH-CAM's screened stand-in single point with band energies (12 atoms, 54 k-points, bands at 5 k-points): 43 s on 16 vCPUs (AMD EPYC).", "Our DFT code, r²SCAN single point (12 atoms, 60 k-points): 5 s on 4 vCPUs (AMD EPYC).", "Our DFT code, HSE06 single point with band energies (12 atoms, 54 k-points, bands at 5 k-points): 27 s on 16 vCPUs (AMD EPYC).", "Our DFT code, r²SCAN single point with band energies (12 atoms, 160 k-points, bands at 4 k-points): 8 s on 4 vCPUs (AMD EPYC).", "Our DFT code, r²SCAN DFPT Γ-point phonons, permittivity and Born charges with their ground state (12 atoms, 60 k-points, further k-points of its own for the field's response): 12 s on 16 vCPUs (AMD EPYC).", "pydefect, finite-size charge corrections, 16 runs: 2 to 4 s each on 4 vCPUs (AMD EPYC), summing to 43 s.", "Its runs, timed or not, include those on the perfect crystal, and the semilocal search for the defect's structures."]}}